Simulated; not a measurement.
{"formula": "Ca2La2Ir", "space_group": "P4/mmm", "property": "optical response and colour of a metal", "method": {"name": "r²SCAN", "program": "dft", "known_error": "In our tests on 21 metals, its reflectance near 633 nm missed the measured one by 4 percentage points in the median, but by 19 to 28 in copper, TiN and AuAl₂, and in an earlier test by 38 in VN."}, "notes": ["The spectrum is that of independent particles, without local fields or spin–orbit coupling. The free electrons' damping isn't calculated, but taken as 0.1 eV. The transitions between bands are smeared by 0.1 eV, and their lifetimes, which would smooth peaks and dips, are left out.", "A reflectance is a flat surface's at normal incidence, and the colour is that of its mirror reflection in daylight. They and ε are means over polarisations. The film is free-standing and has that mean ε, and the sunlight is AM1.5G. The sphere is far smaller than the wavelength, and a value for a range is a mean over photon energy.", "r²SCAN misplaces the f levels of La, so the transitions from or to them are unreliable.", "The lowest plasmon is taken as the first energy at which ε₁ rises through zero with an ε₂ under 2, or under 5 if that zero is sharp. The strongest peak of energy loss can lie far higher. Over 8 eV ε₁ often grazes zero, so the plasmon can be many eV wide, and another zero could have counted. Its energy hasn't been tested against measurement."], "values": {"unscreened_plasma_energy_of_free_electrons_eV": 2.78, "least_unscreened_plasma_energy_over_polarisations_eV": 2.56, "polarisation_of_plasmon_and_onset": "across c", "lowest_plasmon_eV": 10.42, "interband_onset_eV": null, "reflectance_percent": {"450 nm": 44, "550 nm": 55, "633 nm": 59, "650 nm": 58}, "permittivity_at_633_nm": {"ε1": -3.1, "ε2": 17}, "interband_ε2": {"0.5 eV": 42, "0.75 eV": 32, "1 eV": 30, "1.25 eV": 26, "1.5 eV": 19, "2 eV": 16, "3 eV": 7.8, "5 eV": 3.9}, "plasmonic_quality_−ε1/ε2_at_633_nm": 0.18, "colour_CIELAB": {"L*": 79, "a*": 0, "b*": 10, "C*": 10}, "sunlight_absorbed_by_an_opaque_piece_percent": 43, "daylight_through_a_10_nm_film_percent": 34, "width_of_hyperbolic_range_eV": 0.0, "absorption_of_a_small_sphere_in_water_um2_per_um3": {"400 to 700 nm": 29, "700 to 1350 nm": 6.1}, "mean_interband_ε2_from_800_to_2500_nm": 30}, "structure": {"cell": {"a": 5.61, "c": 5.886}, "sites": [["Ca", "1a", 0, 0, 0], ["Ca", "1c", 0.5, 0.5, 0], ["La", "2e", 0, 0.5, 0.5], ["Ir", "1b", 0, 0, 0.5]], "relaxed_in": "r²SCAN", "starting_structure": "a calculated one from the Alexandria database"}, "ground_state": {"method": "r²SCAN", "program": "dft", "energy_above_hull_meV_per_atom": 33, "magnetic_order": "none"}, "notes_on_the_results": {"notes": ["The free electrons' plasma energy is 2.78 eV (2.9 across c and 2.6 along c). The plasmon is given for light polarised across c, where the crystal conducts best. That polarisation's ε₁ first rises through zero at 0.75 eV, but with an ε₂ of 30 that is too damped to count as a plasmon. The lowest zero that is sharp, or has little loss, is the plasmon at 10.42 eV. By axis, the lowest plasmons are: none under 8 eV (a zero at 0.75 eV is too damped) across c and 4.82 eV (a zero at 0.50 eV is too damped) along c.", "Up to 8 eV, the mean ε₂ of the transitions between bands has a local peak of 2.1 at 7.6 eV. For light polarised across c, the ε₂ of the transitions between bands is already over 1 at 0.3 eV, the lowest energy that is looked at, so no onset is given. A clear window, in which it stays under 1 just above the plasmon, is looked for only where the plasmon lies under 5 eV.", "At 633 nm, depending on the polarisation, it reflects 56% across c and 64% along c, a contrast of 9 points by the unrounded values.", "Between 0.5 and 5 eV, a small sphere of it in water absorbs with its most prominent peak at 4.73 eV, where its cross-section for each volume is 107 μm² per μm³ and ε is −2.8 + 4.1i for the polarisation that absorbs most. The sphere's plasmon needs ε₁ near −3.5 and a small ε₂.", "From 6.58 eV to 7.47 eV, ε₁ is negative for one polarisation and positive for another, and that is the widest of several such stretches. But to count as hyperbolic it has to be larger in size than ε₂ in both, and no such range is 0.05 eV wide. Within that stretch it comes nearest at 7.16 eV, where ε is −1.2 + 1.5i across c and 0.42 + 2.6i along c."]}, "run_times": {"this_property": ["r²SCAN single point with independent-particle optics (5 atoms, 320 k-points, 80-point k-mesh for the optics, 120 bands, k·p interpolation between the k-points): 50 s on 4 vCPUs (AMD EPYC)."]}}